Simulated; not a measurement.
{"formula": "CrV2Te6", "space_group": "C2/m", "property": "magnetic moments under pressure", "method": {"name": "r²SCAN+rVV10, from cells of slightly less and more volume with the shape and atoms relaxed, at 0 K", "program": "dft", "known_error": "In our tests of r²SCAN on three strongly magnetic metals, the net moment's fall with pressure was within 12% of the measured one in two of them, but three times too small in YFe₂, and in 29 crystals whose d ln m/d ln V was 1 or more, another meta-GGA found no magnetic order in half, and typically differed by a factor of two in the rest."}, "notes": ["Its molecules, chains or layers are only weakly bound to one another, so the modulus, and any slope per GPa, is rough.", "The values leave out spin–orbit coupling.", "The remaining notes are on the crystal's structure and ground state.", "r²SCAN+rVV10 can give a metal moments that are too large, or that the real one lacks, and can choose the wrong order."], "caution": "Some of these results are doubtful; see the notes after them.", "values": {"log_moment_slope_with_log_volume": 0.36, "hydrostatic_bulk_modulus_GPa": 33.7}, "structure": {"cell": {"a": 14.385, "b": 3.705, "c": 9.103, "beta": 105.11}, "sites": [["Cr", "2a", 0, 0, 0], ["V", "4i", 0.3451, 0, 0.6864], ["Te", "4i", 0.0177, 0, 0.3057], ["Te", "4i", 0.2985, 0, 0.3704], ["Te", "4i", 0.3599, 0, 0.9827]], "relaxed_in": "r²SCAN+rVV10", "starting_structure": "a calculated one, made by putting other elements into a structure from the Materials Project or the Crystallography Open Database and relaxing it with the learned potential PET-OMat"}, "ground_state": {"method": "r²SCAN+rVV10", "program": "dft", "energy_above_hull_meV_per_atom": 86, "magnetic_order": "ferromagnetic", "kind_of_order_is_decided_in_this_method": false}, "notes_on_the_results": {"notes": ["With 2% less and more volume (steps of 0.02 in ln V), and the shape and atoms relaxed, in the same magnetic order, the pressure changes by +0.73 and −0.62 GPa, which is a bulk modulus of 33.7 GPa. Each 1% of volume changes a by 0.52%, b by 0.22% and c by 0.39%, and the angles too.", "The integral of the spin density's size, which is 0.95 μB per atom, changes by −0.77% when squeezed and by +0.69% when stretched, so d ln m/d ln V is 0.36. The net moment changes by +0.026 and −0.022 μB per formula unit.", "Its elastic constants didn't settle whether the structure is mechanically stable, and these results are for it with its symmetry kept.", "The remaining notes are on the crystal's structure and ground state.", "Another structure of this formula, one from OQMD in space group C2/m too, with much the same sites, lies 18 meV per atom below the crystal.", "The magnetic order is undecided, since the lowest states are too close to rank with confidence."]}, "run_times": {"this_property": ["r²SCAN+rVV10 relaxation in a fixed cell, 9 runs (9 atoms, 432 k-points, spin-polarised): from 33 s to 2.0 min (both of those: 4 steps) on 16 vCPUs, summing to 9.7 min."]}}